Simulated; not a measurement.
{"film": "amorphous In–Ga–Zn oxide (In:Ga:Zn = 4:1:1)", "defect": "an added O₂ molecule", "series": "O₂ molecules in amorphous In–Ga–Zn oxide (In:Ga:Zn = 4:1:1), from site to site", "method": "Plane-wave PAW DFT in our DFT code, at the one k-point (¼, ¼, ¼) and at the film's own fixed lattice. r²SCAN found the structures, with the middle of a smooth cutoff at 330 eV in the searches and then at 540 eV. HSE06, DD-PBE0 and HISS are single points at those structures, at 510 eV. DD-PBE0 has 1/ε∞ = 0.257 of exact exchange, by the film's calculated ε∞, and HISS is a double range-separated hybrid. An even number of electrons was relaxed without spin, and then tested for a lower magnetic state in r²SCAN, but not in the hybrids. \"HSE06, relaxed\" is no single point, but has each structure converged again in HSE06. At each charge DFT relaxed starting structures about the site. Where a first round of those gave a form of the wanted sort, with an even number of electrons, a learned potential proposed more. The lowest form of that sort was taken, which needn't be the lowest in the cell. Where hops were searched, it then settled, step by step, into any lower minimum that it reaches with its charge kept, either over less than 0.2 eV or, if that minimum is no hop away, by a way no higher than its lowest hop. The film wasn't annealed about it. The two added O stay bonded: as a molecule at 0, a superoxide at −1 and a peroxide at −2. Unlike other even forms, the molecule was relaxed with spin, as a triplet, and has to keep at least 1.4 of its spin of 2 on its own atoms. Two separate added O may lie lower, and so may the charge −4, as two oxide ions. The first starts lay within about 3.5 Å of the chosen O, and were followed wherever they relaxed to. No dispersion correction was added, which would lower a molecule's energy in the film. Its turning and rattling are treated as harmonic vibrations, which is crude in a wide void. A formation energy has the Fermi level at the same method's conduction edge, counts O from ½O₂ at rest, and has Kumagai and Oba's correction for a charge's images. A level (q/q′) is the Fermi level at which those charges' lowest forms tie. Unless they say otherwise, levels are counted from the same method's conduction edge in the perfect cell, with its atoms at rest, so a positive one is in the band. The valence edge is that cell's highest filled level, and a level under it means that the holes would rather be in the band. Two charges' forms may lie at different places, and what is calculated from both then includes the energy of that move. The edges are from a 2×2×2 mesh through Γ. Electrons that spread over more than a quarter of the atoms are the band's, and give no value. Atoms' charges and spins, lengths and harmonic wavenumbers are r²SCAN's, the last with all but the defect's own atoms held. A free energy adds the ideal gases, those atoms' modes and an O₂'s spin states, less the chosen O's three modes for each O of the film that those atoms include or replace, and no other change in the film's vibrations or edges. To see whether the glass itself had relaxed, each of r²SCAN's forms was undone and relaxed, which can miss a gain. A form one hop away wasn't, and may include one. It's the end of a hop that was recorded, and others may end lower. In, Ga and Zn count as bonded to O, F or N within 2.65, 2.35 and 2.5 Å, and to Cl within 0.35 more. Two anions are bonded within 2.1 Å, or 2.3 with Cl. A metal's count of O leaves out an added O₂. Its bond to O is broken or made if it passes that length by 0.15 Å on both sides. Coordinates are in Å from the middle of the defect's anions, or from the O that has most of a lone hole, as are a form's distances to the chosen site and to other forms. The film's change leaves out any atom that is added or taken out, with its bonds.", "film's_making": "The film is modelled by 7 cubic, periodic and stoichiometric cells of 174 atoms, with no surface and no hydrogen of their own. A learned potential cooled each from a melt, at 10 K/ps from 1,900 to 700 K, at no pressure. 1 more of this film's cells was dropped for beginning to crystallise. r²SCAN relaxed the cells to zero pressure, though a cube keeps a shear stress of about 1 GPa, and aged them: it put a vacancy (neutral, and +2) or a proton at each O, or a hydride beside each metal atom, relaxed, undid that and relaxed again, and kept any form that was over 0.04 eV lower with no O–O or metal–metal bond. A wider search can still find lower ones. A sputtered or ALD film isn't made so, and its structure may differ.", "known_errors": "At 30 sites of ten such defects in three compositions, r²SCAN's search was repeated with up to twice the starts and other random shakes. Of their 55 forms, 51 kept their energy within 0.05 eV. The other four differed by 0.3 to 0.5 eV (20 to 35% of r²SCAN's mean gap), two each way, so a search can miss a lower form. In cells four times as large, relaxed again in r²SCAN at the lower cutoff and with no new search, 55 formation energies moved by 0.13 eV, and 39 levels by 0.12 (root mean squares; both about 9% of that gap). Those of charged added O, of two holes and of two trapped electrons moved by up to 0.5. At the same structures, 16 r²SCAN levels differed in VASP by 0.04 eV, and 47 formation energies by 0.08 (root mean squares; 3 and 6% of that gap). From each method's conduction edge, 27 two-electron levels of added O, and of N, F or Cl in an O's place, lay on average 0.60 eV higher in r²SCAN than in the RPA with G₀W₀'s edge, and 0.42 higher in HSE06 (20 and 14% of G₀W₀'s gap). DD-PBE0's and HISS's differed from the RPA's by 2 and 4% of it (root mean squares).", "lab_check": "No energy or level of this defect in an amorphous film was compared with a measurement, so those and their trends with composition are unchecked. We found no sound measured energy of a peroxide of In, Ga or Zn. In crystals, the enthalpies of making Li₂O₂, SrO₂ and BaO₂ from their metals' oxides and O₂ were compared with measured ones, at 298 K and with r²SCAN's harmonic modes. HSE06's were too high by 0.29 eV for each added O (a root mean square; 49% of their size), which misses our bar of 0.2 eV, DD-PBE0's by 49%, HISS's by 41% and r²SCAN's by 27%. HSE06's changes between metals were off by 17% of the measured changes, within our bar of 50%. HSE06's gap of amorphous InGaZnO₄ is 21% under measured ones, and DD-PBE0's and HISS's are 8 to 9% over.", "cell": {"atoms": "In48 Ga12 Zn12 O102", "side_Å": 13.17, "film's_density_g/cm³": 6.37}, "site": "cell 5, site 124, an O that was chosen beside its cell's widest void", "cell's_gap_eV": {"r²SCAN": 1.22, "HSE06": 2.22, "DD-PBE0": 2.98, "HISS": 3.11, "HSE06, relaxed": 2.3}, "calculated_static_permittivity_in_the_correction": 14.0, "charges": [{"charge": "0", "starting_structures": "28", "it_is": "a triplet O₂ molecule", "bonds": ["O–O at 1.216 Å"], "its_anions": [{"atom": "O", "its_metals_(and_how_many_O_each_has)": "none", "Bader_charge_e": -0.13, "spin": 0.84}, {"atom": "O", "its_metals_(and_how_many_O_each_has)": "none", "Bader_charge_e": -0.01, "spin": 0.97}], "from_the_chosen_site_Å": 2.97, "film's_change": {"furthest_move": "O by 0.13 Å"}, "its_own_atoms'_wavenumbers_cm⁻¹": [1496, 168, 153, 133, 96, 86], "formation_energy_eV": {"r²SCAN": 0.21, "HSE06": 0.65, "DD-PBE0": 0.65, "HISS": 0.61, "HSE06, relaxed": 0.62}, "to_add_for_a_free_energy_eV": {"against": "0.2 bar of O₂", "100 °C": 0.6, "250 °C": 0.81}}, {"charge": "−1", "starting_structures": "14, of which 1 shared their charge with a band, or had another spin on the molecule", "it_is": "a superoxide ion", "bonds": ["O–O at 1.322 Å"], "its_anions": [{"atom": "O", "its_metals_(and_how_many_O_each_has)": "In at 2.24 Å (5 O)", "Bader_charge_e": -0.39, "spin": 0.47}, {"atom": "O", "its_metals_(and_how_many_O_each_has)": "In at 2.31 Å (6 O)", "Bader_charge_e": -0.42, "spin": 0.43}], "from_the_chosen_site_Å": 2.96, "film's_change": {"furthest_move": "O by 0.23 Å"}, "atoms_within_3.5_Å_xyz": "O 0.17 0.17 0.62; O -0.17 -0.17 -0.62; In 0.46 1.49 -2.10; In 0.98 -1.46 1.94; O 2.32 1.24 -0.91; O 2.19 -1.76 0.13; O -1.31 1.71 2.23; O -0.49 2.98 -0.87; In 2.53 1.49 1.18; O -1.11 0.05 -2.97; O -0.14 -3.12 1.09; O 1.77 0.41 2.81; In 2.71 -0.76 -1.83; In -2.08 2.65 0.56", "its_own_atoms'_wavenumbers_cm⁻¹": [1177, 408, 302, 250, 181, 124], "highest_filled_Kohn–Sham_level,_where_it's_over_the_valence_edge_and_lies_at_the_defect,_from_the_conduction_edge_eV": {"r²SCAN": -0.59, "HSE06": -1.75, "DD-PBE0": -2.53, "HISS": -2.84, "HSE06, relaxed": -1.66}, "formation_energy_eV": {"r²SCAN": -0.12, "HSE06": 0.1, "DD-PBE0": -0.25, "HISS": -0.49, "HSE06, relaxed": 0.05}, "of_which_the_images'_correction_in_r²SCAN_eV": 0.09, "to_add_for_a_free_energy_eV": {"against": "0.2 bar of O₂", "100 °C": 0.7}}, {"charge": "−2", "starting_structures": "40", "it_is": "a peroxide ion", "bonds": ["O–O at 1.475 Å"], "its_anions": [{"atom": "O", "its_metals_(and_how_many_O_each_has)": "In at 2.12 Å (5 O), In at 2.39 Å (5 O)", "Bader_charge_e": -0.69}, {"atom": "O", "its_metals_(and_how_many_O_each_has)": "In at 2.21 Å (6 O), In at 2.37 Å (5 O)", "Bader_charge_e": -0.72}], "from_the_chosen_site_Å": 3.04, "film's_change": {"furthest_move": "O by 0.38 Å", "bonds_broken": "1 In–O", "bonds_made": "1 In–O"}, "atoms_within_3.5_Å_xyz": "O 0.08 0.26 0.69; O -0.08 -0.26 -0.69; In 0.57 -1.34 1.99; In 0.08 1.52 -1.98; O 2.02 1.43 -0.86; In 2.10 -0.69 -1.50; O 1.87 -1.92 0.30; In 2.04 1.52 1.24; O -1.48 0.13 -2.88; O -0.90 3.02 -0.78; O -0.58 -3.05 1.17; O 1.34 0.62 3.03; In 0.45 -3.28 -0.74; O -1.69 1.80 2.37", "its_own_atoms'_wavenumbers_cm⁻¹": [887, 484, 394, 340, 252, 217], "highest_filled_Kohn–Sham_level,_where_it's_over_the_valence_edge_and_lies_at_the_defect,_from_the_conduction_edge_eV": {"r²SCAN": -0.09, "HSE06": -1.14, "DD-PBE0": -1.91, "HISS": -2.13, "HSE06, relaxed": -1.17}, "formation_energy_eV": {"r²SCAN": 0.23, "HSE06": 0.28, "DD-PBE0": -0.4, "HISS": -0.78, "HSE06, relaxed": 0.17}, "of_which_the_images'_correction_in_r²SCAN_eV": 0.37, "to_add_for_a_free_energy_eV": {"against": "0.2 bar of O₂", "100 °C": 0.76}}], "between_the_charges'_forms_in_r²SCAN_Å": {"0 and −1": 0.8, "0 and −2": 1.2, "−1 and −2": 0.4}, "levels_from_the_conduction_edge_eV": {"(0/−2)": {"r²SCAN": 0.01, "HSE06": -0.19, "DD-PBE0": -0.52, "HISS": -0.7, "HSE06, relaxed": -0.22}, "(0/−1)": {"r²SCAN": -0.33, "HSE06": -0.55, "DD-PBE0": -0.9, "HISS": -1.1, "HSE06, relaxed": -0.57}, "(−1/−2)": {"r²SCAN": 0.35, "HSE06": 0.18, "DD-PBE0": -0.15, "HISS": -0.3, "HSE06, relaxed": 0.12}}, "correlation_energy_U,_the_second_electron's_level_less_the_first's_eV": {"r²SCAN": 0.68, "HSE06": 0.73, "DD-PBE0": 0.74, "HISS": 0.8, "HSE06, relaxed": 0.69}, "stablest_of_these_charges_at_the_conduction_edge,_before_any_hop": {"r²SCAN": "−1", "HSE06": "−1", "DD-PBE0": "−2", "HISS": "−2", "HSE06, relaxed": "−1"}, "those_methods_agree_on_it": false, "notes": ["At charge −2, in r²SCAN, the highest filled level lies over the conduction edge or within 0.3 eV of it, so in a larger cell the band may take its electrons."], "note_on_the_runs": "A run of rough relaxations has up to four, with the time of all and the steps of the longest.", "run_times": ["rough r²SCAN relaxations of a search, in our DFT code, 8 runs (174 to 176 atoms): 53 to 2,160 s each on 8 vCPUs (AMD EPYC, Intel Xeon).", "rough r²SCAN relaxations of a search, in our DFT code, 27 runs (174 to 176 atoms): 195 to 2,965 s each on 4 vCPUs (AMD EPYC, Intel Xeon).", "relaxations with a learned potential, and not DFT, 2 runs (176 atoms): 8 s each on one shared H100.", "r²SCAN relaxation and single point, in our DFT code (176 atoms): 462 s on 16 vCPUs (Intel Xeon).", "single points in HSE06, DD-PBE0, HISS, with the search for lower states, in our DFT code, 3 runs (176 atoms): 52 to 145 s each on one H100.", "HSE06 relaxation and single point, in our DFT code, 3 runs (176 atoms): 33 to 81 s each on one H100.", "r²SCAN force constants by finite differences, in our DFT code, 4 runs (174 to 176 atoms): 292 to 1,290 s each on 8 vCPUs (AMD EPYC, Intel Xeon).", "r²SCAN relaxation and single point, in our DFT code, 2 runs (176 atoms): 463 to 1,271 s each on 8 vCPUs (Intel Xeon).", "the molecule O₂ in each method, in our DFT code (2 atoms): 58 s on one H200.", "r²SCAN relaxation and single point, in our DFT code (174 atoms): 18 s on one H200.", "single points in HSE06, DD-PBE0, HISS, with the search for lower states, in our DFT code (174 atoms): 40 s on one H200.", "HSE06 relaxation and single point, in our DFT code (174 atoms): 23 s on one H200.", "single points in r²SCAN, HSE06, DD-PBE0, HISS, with the search for lower states, in our DFT code (174 atoms): 136 s on one H200.", "single points in HSE06, with the search for lower states, in our DFT code (174 atoms): 39 s on one H200."]}